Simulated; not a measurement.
{"formula": "Bi6O8S", "space_group": "R-3", "property": "dielectric response", "method": {"name": "r²SCAN perturbation theory, at 0 K", "program": "dft", "known_error": "In our tests of r²SCAN on salts of Pb or Bi, without spin–orbit coupling, the static permittivity was typically 17% from the measured one and up to 68% (12 crystals), and no electronic permittivity under 10 was compared with a measurement."}, "notes": ["The indices and the reflectance, at normal incidence, hold well below the gap and above the vibrations, and the polarisability is by Clausius and Mossotti's relation. A single permittivity is a mean over directions, and the single index and the reflectance follow from the mean electronic permittivity. The principal indices are listed lowest first, and the birefringence is their spread.", "Tensors have x along a and y in the plane of a and b, and a Born tensor is that of the atom at its site's listed position, with a row for each direction of the field. An element's sites are numbered in the structure's order.", "The listed frequencies are harmonic, at Γ and transverse, with each degenerate set given once. Stability away from Γ wasn't calculated.", "The remaining notes are on the crystal's structure and ground state.", "With spin–orbit coupling a gap in r²SCAN is usually too narrow, so it needn't be nearer the real one than the gap without."], "caution": "The crystal's structure or ground state is in some doubt; see the notes after the results.", "structure": {"cell": {"a": 6.886, "c": 20.486}, "sites": [["Bi", "18f", 0.0004, 0.3203, 0.428], ["O", "6c", 0, 0, 0.404], ["O", "18f", 0.0528, 0.6417, 0.8002], ["S", "3a", 0, 0, 0]], "relaxed_in": "r²SCAN", "starting_structure": "a calculated one from the Alexandria database"}, "values": {"static_permittivity": 32.6, "electronic_permittivity": 6.22, "ionic_permittivity": 26.4, "refractive_index": 2.49, "principal_refractive_indices": [2.487, 2.487, 2.509], "birefringence": 0.022, "reflectance_below_the_gap": 0.183, "electronic_polarisability_Å3_per_formula_unit": 42.5, "static_permittivity_tensor": [[35.8, 0, 0], [0, 35.8, 0], [0, 0, 26.2]], "electronic_permittivity_tensor": [[6.18, 0, 0], [0, 6.18, 0], [0, 0, 6.29]], "born_charges_e": [{"site": "Bi", "mean": 4.25, "tensor": [[4.38, -1.05, 0.81], [-0.78, 4.27, 0.49], [0.52, 0.06, 4.11]]}, {"site": "O1", "mean": -2.74, "tensor": [[-3.59, 0.67, 0], [-0.67, -3.59, 0], [0, 0, -1.03]]}, {"site": "O2", "mean": -2.77, "tensor": [[-2.22, -0.03, 0.95], [0.1, -3.03, -0.67], [0.3, -0.06, -3.05]]}, {"site": "S", "mean": -3.42, "tensor": [[-3.0, -0.17, 0], [0.17, -3.0, 0], [0, 0, -4.27]]}], "infrared_active_frequencies_cm-1": [63, 64, 106, 128, 128, 130, 197, 205, 289, 331, 404, 446, 540, 553], "permittivity_that_each_adds": [0.47, 0.19, 13.6, 2.67, 0.44, 1.73, 1.04, 3.08, 0.02, 1.96, 0.44, 0.16, 0.34, 0.29], "other_optical_frequencies_cm-1": [56, 80, 81, 95, 126, 140, 177, 206, 276, 353, 417, 421, 550, 626], "highest_polar_longitudinal_frequency_cm-1": 607}, "ground_state": {"method": "r²SCAN", "program": "dft", "energy_above_hull_meV_per_atom": 26, "magnetic_order": "none"}, "notes_on_the_results": {"notes": ["Of the 26.4 that the ions add to the mean permittivity, 13.6 comes from the vibration at 106 cm⁻¹ (kinetic energy 53% Bi, 24% S and 23% O), 3.08 from that at 205 cm⁻¹ (68% O and 31% Bi) and 2.67 from that at 128 cm⁻¹ (49% Bi, 41% S and 11% O). The lowest vibration that adds 0.1 or more is at 63 cm⁻¹ (77% Bi and 23% O), and adds 0.47. The polar vibrations' mean frequency, weighted by what each adds and taken over inverse squares, is 121 cm⁻¹.", "The lowest optical vibration's kinetic energy is 99% Bi, and the highest one's 97% O.", "The structure's symmetry forbids piezoelectricity.", "The remaining notes are on the crystal's structure and ground state.", "The crystal's relaxation moved far from the starting structure.", "Without spin–orbit coupling, a wide gap in r²SCAN of an oxide of Bi is typically within about 10% of the measured edge of absorption."]}, "run_times": {"this_property": ["r²SCAN DFPT Γ-point phonons, permittivity and Born charges with their ground state (15 atoms, 4×4×4 k-mesh, 6×6×6 k-mesh for the field's response in a reduced basis): 7.9 min on 16 vCPUs (AMD EPYC)."]}}